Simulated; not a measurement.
{"material": "amorphous Ho₂O₃ on 4H-SiC", "family": "amorphous insulators on GaN and silicon carbide", "design": {"channel": "4H-SiC", "host": "Ho", "guest": null, "share": 0.5, "nitrogen": 0}, "what": "band alignment of amorphous Ho₂O₃ on 4H-SiC(0001)", "method": "The line-up is the mean of 10 stacks in r²SCAN, and the insulator's edges are the median of 6 vibrating cells in dielectric-dependent PBE0. All were quenched with the learned potential PET-MAD. The channel's edges are HSE06's, with spin–orbit coupling. The code is our DFT code, but for the channel's lattice and spin–orbit shift and the permittivity, which are VASP's. The interfaces are abrupt, with no interlayer. A stack has a gap if r²SCAN gives it over 0.3 eV at its one k-point. The others are averaged in, and the barriers are unsound if they are the majority. The optical permittivity is from r²SCAN in VASP.", "check_against_measurements": {"summary": "Barriers for holes were compared with 18 photoemission values from three groups, mostly of simple oxides on GaN. A change of insulator within one group's values was 0.63 eV off, against 1.03 eV for predicting no change, but among the metal oxides alone it was hardly better than predicting no change. Barriers for electrons failed the same check (1.6 eV off, no better than no change), and oxynitrides, the interface's own dipole and the other properties are unchecked.", "properties": {"barrier for holes": {"bar": "missed, with an error in a change of 0.63 eV, where 0.5 was allowed and predicting no change gives 1.03", "least_change_taken_as_resolved": "0.65 eV"}}, "failed": {"barrier for electrons": "an error in a change of 1.63 eV, against a bar of 0.50 and 1.60 for predicting no change"}}, "known_limit": "Against 12 measured cases on GaN and SiC, ten of this method's conduction edges were within about 0.8 eV, as often high as low. MgO's was about 3 eV too low, and that of an oxide of Al and Ti 1.5 eV too high. So a change in the barrier for electrons between insulators was no better than predicting none. Where our DFT code holds a lanthanide's 4f shell in the core, it uses pslibrary's PAW files with an added f projector. That projector was set by agreement with VASP, so a repeat in VASP isn't wholly independent.", "caveats": ["The learned potential treated Ho as Y. DFT has Ho with its 4f shell in the core, so the edges leave out any 4f levels.", "By our own rule, a cell is partly crystallised if its cations' strongest Bragg peak is over half a perfect crystal's. Glassy ones have 0.15 to 0.4 of it, and some lie between.", "The hybrid's gaps of these glasses can miss those of real films by about 2 eV either way. Silica's is 9.9 eV against a measured 8.9 (Afanas'ev and Stesmans, 2000), and MgO's barriers on GaN are 2.3 eV for holes and 0.1 for electrons, against a measured 1.2 and 2.8 (Supardan and colleagues, 2019)."], "caution": "Some of these results are doubtful; see the notes after them.", "percent_of_stacks_with_a_gap": 100.0, "channel_gap_ev": 3.137, "values": {"electron_barrier_ev": -0.491, "hole_barrier_ev": 2.598, "insulator_gap_ev": 5.244, "density_g_cm3": 8.359, "optical_permittivity": 3.783}, "standard_errors_of_sampling": {"electron_barrier_ev": 0.091, "hole_barrier_ev": 0.08, "insulator_gap_ev": 0.078, "density_g_cm3": 0.037, "optical_permittivity": 0.019}, "partly_crystallised_but_counted_with_the_rest": {"stacks": "7 of 10", "cells_of_the_glass": "0 of 6"}, "definitions": "The barrier for holes is the channel's valence edge less the insulator's, and that for electrons is the insulator's conduction edge less the channel's. By our own rule, the glass's valence edge passes over one filled level for every 20 anions, which in oxides usually puts it 0.2 to 0.7 eV under the highest, and with nitrogen can put it further. Its conduction edge passes over up to as many empty levels that are spread over fewer than ten atoms.", "notes_on_the_results": {"caveats": ["Half or more of this design's stacks partly crystallised, so its mean barriers aren't those of a wholly amorphous insulator."]}, "run_times": ["r²SCAN and HSE06 on the channel's crystal in our DFT code (8 atoms): 8 s on 16 vCPUs (Intel Xeon).", "melt, quench and vibrations of the glass with PET-MAD, 6 runs (95 atoms): 888 to 1,069 s each on 4 vCPUs (Intel Xeon).", "r²SCAN relaxation of the glass in our DFT code, 6 runs (95 atoms): 86 to 418 s each on 16 vCPUs (AMD EPYC).", "levels of the glass in our DFT code, once with HSE06 and twice with dielectric-dependent PBE0, 6 runs (95 atoms): 182 to 625 s each on 16 vCPUs (AMD EPYC, Intel Xeon).", "melt and quench of the insulator on the channel with PET-MAD, 10 runs (270 atoms): 905 to 1,355 s each on 16 vCPUs (AMD EPYC, Intel Xeon).", "r²SCAN relaxation of the stack in our DFT code, 10 runs (366 atoms): 257 to 642 s each on 16 vCPUs (AMD EPYC, Intel Xeon)."]}